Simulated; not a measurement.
{"material": "amorphous Y₀.₇Si₀.₃O₁.₆₅ on GaN", "family": "amorphous insulators on GaN and silicon carbide", "design": {"channel": "GaN", "host": "Y", "guest": "Si", "share": 0.3, "nitrogen": 0}, "what": "one periodic stack of amorphous Y₀.₇Si₀.₃O₁.₆₅ and GaN(0001), with two interfaces", "formula": "Ga120Y28H18N120O75Si12", "method": "Quenched from the melt with the learned potential PET-MAD, and partly relaxed in r²SCAN with the channel's inner planes held. The barriers use this stack's line-up, HSE06 edges for the channel, and dielectric-dependent PBE0 edges for the vibrating glass. The channel is two mirrored halves, whose backs are capped with hydrogen and face each other across a gap.", "check_against_measurements": {"summary": "Barriers for holes were compared with 18 photoemission values from three groups, mostly of simple oxides on GaN. A change of insulator within one group's values was 0.63 eV off, against 1.03 eV for predicting no change, but among the metal oxides alone it was hardly better than predicting no change. Barriers for electrons failed the same check (1.6 eV off, no better than no change), and oxynitrides, the interface's own dipole and the other properties are unchecked.", "properties": {"barrier for holes": {"bar": "missed, with an error in a change of 0.63 eV, where 0.5 was allowed and predicting no change gives 1.03", "least_change_taken_as_resolved": "0.65 eV"}}, "failed": {"barrier for electrons": "an error in a change of 1.63 eV, against a bar of 0.50 and 1.60 for predicting no change"}}, "known_limit": "Against 12 measured cases on GaN and SiC, ten of this method's conduction edges were within about 0.8 eV, as often high as low. MgO's was about 3 eV too low, and that of an oxide of Al and Ti 1.5 eV too high. So a change in the barrier for electrons between insulators was no better than predicting none.", "caveats": ["By our own rule, a cell is partly crystallised if its cations' strongest Bragg peak is over half a perfect crystal's. Glassy ones have 0.15 to 0.4 of it, and some lie between.", "The hybrid's gaps of these glasses can miss those of real films by about 2 eV either way. Silica's is 9.9 eV against a measured 8.9 (Afanas'ev and Stesmans, 2000), and MgO's barriers on GaN are 2.3 eV for holes and 0.1 for electrons, against a measured 1.2 and 2.8 (Supardan and colleagues, 2019)."], "quench_ps": 13.8, "partly_crystallised": false, "strongest_bragg_peak_of_the_cations": 0.247, "barriers_ev": {"electrons": 1.525, "holes": 1.873}, "r2scan_gap_at_one_k_point_ev": 2.249, "largest_force_left_ev_angstrom": 0.098, "structure_from_learned_potential": {"lattice_angstrom": [[9.567, 5.524, 0.0], [-9.567, 5.524, 0.0], [0.0, 0.0, 46.237]], "sites_fractional": [["Ga", 0.0008, 0.497, 0.61], ["Ga", 0.1598, 0.8249, 0.6091], ["Ga", 0.9983, 0.9978, 0.6083], ["Ga", 0.1627, 0.3345, 0.6081], ["Ga", 0.3387, 0.6688, 0.6059], ["Ga", 0.3286, 0.1611, 0.6023], ["Ga", 0.4965, 0.4953, 0.6061], ["Ga", 0.6696, 0.8286, 0.6021], ["Ga", 0.4956, 0.9943, 0.6015], ["Ga", 0.6617, 0.3282, 0.608], ["Ga", 0.8285, 0.6633, 0.6079], ["Ga", 0.823, 0.1555, 0.6091], ["N", 0.166, 0.663, 0.5937], ["N", 0.3241, 0.9895, 0.5913], ["N", 0.1632, 0.167, 0.5932], ["N", 0.3312, 0.4968, 0.5929], ["N", 0.5037, 0.8324, 0.5907], ["N", 0.4989, 0.33, 0.5925], ["N", 0.6648, 0.6583, 0.5911], ["N", 0.8353, 0.9985, 0.5922], ["N", 0.6645, 0.1661, 0.5926], ["N", 0.8306, 0.4958, 0.5958], ["N", 0.9947, 0.829, 0.594], ["N", 0.9911, 0.3273, 0.5943], ["Ga", 0.1661, 0.6663, 0.5515], ["Ga", 0.3308, 0.9974, 0.5497], ["Ga", 0.165, 0.1671, 0.5508], ["Ga", 0.3327, 0.4991, 0.5508], ["Ga", 0.5, 0.8324, 0.5492], ["Ga", 0.501, 0.3338, 0.5503], ["Ga", 0.667, 0.6649, 0.5498], ["Ga", 0.8349, 0.0013, 0.5505], ["Ga", 0.6682, 0.168, 0.5505], ["Ga", 0.8336, 0.4996, 0.5519], ["Ga", 0.9994, 0.833, 0.5515], ["Ga", 0.9985, 0.3328, 0.5519], ["N", 0.0, 0.5, 0.5368], ["N", 0.1667, 0.8333, 0.5368], ["N", 0.0, 0.0, 0.5368], ["N", 0.1667, 0.3333, 0.5368], ["N", 0.3333, 0.6667, 0.5368], ["N", 0.3333, 0.1667, 0.5368], ["N", 0.5, 0.5, 0.5368], ["N", 0.6667, 0.8333, 0.5368], ["N", 0.5, 0.0, 0.5368], ["N", 0.6667, 0.3333, 0.5368], ["N", 0.8333, 0.6667, 0.5368], ["N", 0.8333, 0.1667, 0.5368], ["Ga", 0.0, 0.5, 0.4945], ["Ga", 0.1667, 0.8333, 0.4945], ["Ga", 0.0, 0.0, 0.4945], ["Ga", 0.1667, 0.3333, 0.4945], ["Ga", 0.3333, 0.6667, 0.4945], ["Ga", 0.3333, 0.1667, 0.4945], ["Ga", 0.5, 0.5, 0.4945], ["Ga", 0.6667, 0.8333, 0.4945], ["Ga", 0.5, 0.0, 0.4945], ["Ga", 0.6667, 0.3333, 0.4945], ["Ga", 0.8333, 0.6667, 0.4945], ["Ga", 0.8333, 0.1667, 0.4945], ["N", 0.1667, 0.6667, 0.4806], ["N", 0.3333, 1.0, 0.4806], ["N", 0.1667, 0.1667, 0.4806], ["N", 0.3333, 0.5, 0.4806], ["N", 0.5, 0.8333, 0.4806], ["N", 0.5, 0.3333, 0.4806], ["N", 0.6667, 0.6667, 0.4806], ["N", 0.8333, 1.0, 0.4806], ["N", 0.6667, 0.1667, 0.4806], ["N", 0.8333, 0.5, 0.4806], ["N", 0.0, 0.8333, 0.4806], ["N", 1.0, 0.3333, 0.4806], ["Ga", 0.1667, 0.6667, 0.4383], ["Ga", 0.3333, 1.0, 0.4383], ["Ga", 0.1667, 0.1667, 0.4383], ["Ga", 0.3333, 0.5, 0.4383], ["Ga", 0.5, 0.8333, 0.4383], ["Ga", 0.5, 0.3333, 0.4383], ["Ga", 0.6667, 0.6667, 0.4383], ["Ga", 0.8333, 1.0, 0.4383], ["Ga", 0.6667, 0.1667, 0.4383], ["Ga", 0.8333, 0.5, 0.4383], ["Ga", 0.0, 0.8333, 0.4383], ["Ga", 1.0, 0.3333, 0.4383], ["N", 0.0, 0.5, 0.4245], ["N", 0.1667, 0.8333, 0.4245], ["N", 0.0, 0.0, 0.4245], ["N", 0.1667, 0.3333, 0.4245], ["N", 0.3333, 0.6667, 0.4245], ["N", 0.3333, 0.1667, 0.4245], ["N", 0.5, 0.5, 0.4245], ["N", 0.6667, 0.8333, 0.4245], ["N", 0.5, 0.0, 0.4245], ["N", 0.6667, 0.3333, 0.4245], ["N", 0.8333, 0.6667, 0.4245], ["N", 0.8333, 0.1667, 0.4245], ["Ga", 0.0, 0.5, 0.3821], ["Ga", 0.1667, 0.8333, 0.3821], ["Ga", 0.0, 0.0, 0.3821], ["Ga", 0.1667, 0.3333, 0.3821], ["Ga", 0.3333, 0.6667, 0.3821], ["Ga", 0.3333, 0.1667, 0.3821], ["Ga", 0.5, 0.5, 0.3821], ["Ga", 0.6667, 0.8333, 0.3821], ["Ga", 0.5, 0.0, 0.3821], ["Ga", 0.6667, 0.3333, 0.3821], ["Ga", 0.8333, 0.6667, 0.3821], ["Ga", 0.8333, 0.1667, 0.3821], ["N", 0.1667, 0.6667, 0.3683], ["N", 0.3333, 1.0, 0.3683], ["N", 0.1667, 0.1667, 0.3683], ["N", 0.3333, 0.5, 0.3683], ["N", 0.5, 0.8333, 0.3683], ["N", 0.5, 0.3333, 0.3683], ["N", 0.6667, 0.6667, 0.3683], ["N", 0.8333, 1.0, 0.3683], ["N", 0.6667, 0.1667, 0.3683], ["N", 0.8333, 0.5, 0.3683], ["N", 0.0, 0.8333, 0.3683], ["N", 1.0, 0.3333, 0.3683], ["H", 0.3333, 1.0, 0.3462], ["H", 0.1667, 0.1667, 0.3462], ["H", 0.3333, 0.5, 0.3462], ["H", 0.5, 0.8333, 0.3462], ["H", 0.6667, 0.6667, 0.3462], ["H", 0.6667, 0.1667, 0.3462], ["H", 0.8333, 0.5, 0.3462], ["H", 0.0, 0.8333, 0.3462], ["H", 1.0, 0.3333, 0.3462], ["Ga", 0.0034, 0.5, 0.0017], ["Ga", 0.1693, 0.8357, 0.0032], ["Ga", 0.0058, 0.0121, 0.997], ["Ga", 0.164, 0.3408, 0.9993], ["Ga", 0.3378, 0.6717, 0.0011], ["Ga", 0.3388, 0.1609, 0.9988], ["Ga", 0.4866, 0.4879, 0.0], ["Ga", 0.6716, 0.8253, 0.9995], ["Ga", 0.5024, 0.9993, 0.9972], ["Ga", 0.6669, 0.3429, 0.0002], ["Ga", 0.8367, 0.6665, 0.0007], ["Ga", 0.8269, 0.1649, 0.9994], ["N", 0.169, 0.6681, 0.0153], ["N", 0.3383, 0.9977, 0.0143], ["N", 0.1728, 0.1728, 0.0118], ["N", 0.3297, 0.502, 0.0149], ["N", 0.5099, 0.8385, 0.0133], ["N", 0.496, 0.3287, 0.0148], ["N", 0.6632, 0.6548, 0.0134], ["N", 0.8349, 0.9997, 0.0126], ["N", 0.6624, 0.1697, 0.013], ["N", 0.8379, 0.5028, 0.0147], ["N", 0.0007, 0.8411, 0.0132], ["N", 0.9944, 0.33, 0.0142], ["Ga", 0.1673, 0.6665, 0.0569], ["Ga", 0.3354, 0.0007, 0.0563], ["Ga", 0.1678, 0.1676, 0.0549], ["Ga", 0.3328, 0.5, 0.0564], ["Ga", 0.5018, 0.835, 0.0556], ["Ga", 0.4993, 0.3325, 0.0563], ["Ga", 0.6657, 0.6646, 0.0559], ["Ga", 0.834, 0.0, 0.0553], ["Ga", 0.6656, 0.1667, 0.0553], ["Ga", 0.8337, 0.5001, 0.0565], ["Ga", 0.9997, 0.8351, 0.0559], ["Ga", 0.9993, 0.3325, 0.0562], ["N", 0.0, 0.5, 0.07], ["N", 0.1667, 0.8333, 0.07], ["N", 0.0, 0.0, 0.07], ["N", 0.1667, 0.3333, 0.07], ["N", 0.3333, 0.6667, 0.07], ["N", 0.3333, 0.1667, 0.07], ["N", 0.5, 0.5, 0.07], ["N", 0.6667, 0.8333, 0.07], ["N", 0.5, 0.0, 0.07], ["N", 0.6667, 0.3333, 0.07], ["N", 0.8333, 0.6667, 0.07], ["N", 0.8333, 0.1667, 0.07], ["Ga", 0.0, 0.5, 0.1123], ["Ga", 0.1667, 0.8333, 0.1123], ["Ga", 0.0, 0.0, 0.1123], ["Ga", 0.1667, 0.3333, 0.1123], ["Ga", 0.3333, 0.6667, 0.1123], ["Ga", 0.3333, 0.1667, 0.1123], ["Ga", 0.5, 0.5, 0.1123], ["Ga", 0.6667, 0.8333, 0.1123], ["Ga", 0.5, 0.0, 0.1123], ["Ga", 0.6667, 0.3333, 0.1123], ["Ga", 0.8333, 0.6667, 0.1123], ["Ga", 0.8333, 0.1667, 0.1123], ["N", 0.1667, 0.6667, 0.1262], ["N", 0.3333, 1.0, 0.1262], ["N", 0.1667, 0.1667, 0.1262], ["N", 0.3333, 0.5, 0.1262], ["N", 0.5, 0.8333, 0.1262], ["N", 0.5, 0.3333, 0.1262], ["N", 0.6667, 0.6667, 0.1262], ["N", 0.8333, 1.0, 0.1262], ["N", 0.6667, 0.1667, 0.1262], ["N", 0.8333, 0.5, 0.1262], ["N", 0.0, 0.8333, 0.1262], ["N", 1.0, 0.3333, 0.1262], ["Ga", 0.1667, 0.6667, 0.1685], ["Ga", 0.3333, 1.0, 0.1685], ["Ga", 0.1667, 0.1667, 0.1685], ["Ga", 0.3333, 0.5, 0.1685], ["Ga", 0.5, 0.8333, 0.1685], ["Ga", 0.5, 0.3333, 0.1685], ["Ga", 0.6667, 0.6667, 0.1685], ["Ga", 0.8333, 1.0, 0.1685], ["Ga", 0.6667, 0.1667, 0.1685], ["Ga", 0.8333, 0.5, 0.1685], ["Ga", 0.0, 0.8333, 0.1685], ["Ga", 1.0, 0.3333, 0.1685], ["N", 0.0, 0.5, 0.1824], ["N", 0.1667, 0.8333, 0.1824], ["N", 0.0, 0.0, 0.1824], ["N", 0.1667, 0.3333, 0.1824], ["N", 0.3333, 0.6667, 0.1824], ["N", 0.3333, 0.1667, 0.1824], ["N", 0.5, 0.5, 0.1824], ["N", 0.6667, 0.8333, 0.1824], ["N", 0.5, 0.0, 0.1824], ["N", 0.6667, 0.3333, 0.1824], ["N", 0.8333, 0.6667, 0.1824], ["N", 0.8333, 0.1667, 0.1824], ["Ga", 0.0, 0.5, 0.2247], ["Ga", 0.1667, 0.8333, 0.2247], ["Ga", 0.0, 0.0, 0.2247], ["Ga", 0.1667, 0.3333, 0.2247], ["Ga", 0.3333, 0.6667, 0.2247], ["Ga", 0.3333, 0.1667, 0.2247], ["Ga", 0.5, 0.5, 0.2247], ["Ga", 0.6667, 0.8333, 0.2247], ["Ga", 0.5, 0.0, 0.2247], ["Ga", 0.6667, 0.3333, 0.2247], ["Ga", 0.8333, 0.6667, 0.2247], ["Ga", 0.8333, 0.1667, 0.2247], ["N", 0.1667, 0.6667, 0.2385], ["N", 0.3333, 1.0, 0.2385], ["N", 0.1667, 0.1667, 0.2385], ["N", 0.3333, 0.5, 0.2385], ["N", 0.5, 0.8333, 0.2385], ["N", 0.5, 0.3333, 0.2385], ["N", 0.6667, 0.6667, 0.2385], ["N", 0.8333, 1.0, 0.2385], ["N", 0.6667, 0.1667, 0.2385], ["N", 0.8333, 0.5, 0.2385], ["N", 0.0, 0.8333, 0.2385], ["N", 1.0, 0.3333, 0.2385], ["H", 0.3333, 1.0, 0.2606], ["H", 0.1667, 0.1667, 0.2606], ["H", 0.3333, 0.5, 0.2606], ["H", 0.5, 0.8333, 0.2606], ["H", 0.6667, 0.6667, 0.2606], ["H", 0.6667, 0.1667, 0.2606], ["H", 0.8333, 0.5, 0.2606], ["H", 0.0, 0.8333, 0.2606], ["H", 1.0, 0.3333, 0.2606], ["Y", 0.922, 0.1755, 0.9251], ["Y", 0.4581, 0.4778, 0.8256], ["O", 0.6197, 0.2832, 0.6501], ["O", 0.1281, 0.8168, 0.6483], ["Y", 0.5784, 0.5193, 0.9283], ["O", 0.5254, 0.5102, 0.6456], ["O", 0.6185, 0.6599, 0.8408], ["O", 0.2819, 0.2527, 0.8029], ["Y", 0.5486, 0.8323, 0.9338], ["Y", 0.5656, 0.8774, 0.6688], ["Y", 0.2829, 0.7548, 0.8646], ["O", 0.7831, 0.001, 0.8386], ["Y", 0.4167, 0.2211, 0.7695], ["Si", 0.9598, 0.648, 0.8291], ["Y", 0.6015, 0.3457, 0.7001], ["O", 0.5764, 0.4309, 0.7882], ["O", 0.5478, 0.1625, 0.7953], ["O", 0.2088, 0.9017, 0.8764], ["Y", 0.9645, 0.6439, 0.6786], ["O", 0.634, 0.9383, 0.715], ["O", 0.6609, 0.7251, 0.7528], ["O", 0.689, 0.7872, 0.9606], ["O", 0.0293, 0.1935, 0.815], ["O", 0.1807, 0.5223, 0.8758], ["Si", 0.1042, 0.8544, 0.7421], ["O", 0.1443, 0.3132, 0.9067], ["O", 0.2326, 0.3248, 0.8521], ["O", 0.6471, 0.3841, 0.9027], ["O", 0.0152, 0.5203, 0.6495], ["O", 0.5007, 0.9971, 0.9556], ["O", 0.8636, 0.5917, 0.8004], ["O", 0.3087, 0.5327, 0.8052], ["Y", 0.4508, 0.9663, 0.7279], ["O", 0.021, 0.0189, 0.6479], ["O", 0.0517, 0.6849, 0.9164], ["O", 0.7846, 0.5278, 0.716], ["O", 0.7932, 0.1077, 0.6476], ["O", 0.4741, 0.1268, 0.8992], ["O", 0.8498, 0.316, 0.9115], ["Y", 0.8123, 0.943, 0.7401], ["O", 0.209, 0.274, 0.7485], ["Y", 0.4716, 0.678, 0.7285], ["Si", 0.0977, 0.5664, 0.7412], ["Si", 0.0838, 0.9212, 0.8648], ["O", 0.3763, 0.77, 0.7003], ["O", 0.7601, 0.9471, 0.9092], ["O", 0.4346, 0.333, 0.7248], ["Y", 0.6903, 0.3574, 0.8196], ["O", 0.5197, 0.3153, 0.8521], ["O", 0.33, 0.1207, 0.9592], ["Y", 0.8767, 0.8504, 0.9326], ["Y", 0.8671, 0.5112, 0.8961], ["O", 0.122, 0.6904, 0.8252], ["O", 0.0884, 0.8375, 0.7069], ["Y", 0.1511, 0.3701, 0.7795], ["O", 0.26, 0.9862, 0.7496], ["O", 0.2448, 0.58, 0.7521], ["O", 0.428, 0.8424, 0.8291], ["O", 0.4922, 0.0016, 0.6419], ["Y", 0.61, 0.0052, 0.8041], ["Y", 0.6522, 0.22, 0.9364], ["Si", 0.1705, 0.1942, 0.8286], ["Y", 0.2929, 0.7188, 0.7939], ["O", 0.9612, 0.7837, 0.8459], ["O", 0.1398, 0.3499, 0.9598], ["O", 0.3593, 0.692, 0.9624], ["O", 0.4643, 0.6211, 0.9142], ["O", 0.3476, 0.1399, 0.6415], ["O", 0.3792, 0.6983, 0.6442], ["O", 0.4335, 0.0959, 0.6881], ["Y", 0.2501, 0.246, 0.9415], ["O", 0.3968, 0.3197, 0.9035], ["O", 0.7964, 0.6523, 0.6505], ["O", 0.0674, 0.55, 0.7073], ["O", 0.1497, 0.3559, 0.6472], ["O", 0.9123, 0.1511, 0.7151], ["O", 0.8875, 0.6794, 0.9602], ["Y", 0.2486, 0.5486, 0.9294], ["O", 0.8035, 0.2332, 0.8214], ["O", 0.1053, 0.7101, 0.7546], ["O", 0.7795, 0.0691, 0.7704], ["O", 0.7925, 0.1541, 0.9605], ["Si", 0.0297, 0.6749, 0.951], ["O", 0.4232, 0.4319, 0.9627], ["Y", 0.2215, 0.555, 0.6726], ["O", 0.1602, 0.8212, 0.9628], ["Si", 0.2805, 0.3162, 0.7168], ["O", 0.6139, 0.6886, 0.6901], ["O", 0.6758, 0.7995, 0.6414], ["O", 0.9602, 0.8457, 0.7533], ["Si", 0.6499, 0.6566, 0.6582], ["O", 0.9738, 0.247, 0.865], ["Si", 0.4793, 0.1304, 0.6546], ["Y", 0.7612, 0.8165, 0.8677], ["O", 0.1888, 0.1906, 0.6945], ["O", 0.7707, 0.6725, 0.9024], ["Si", 0.4988, 0.2762, 0.8869], ["O", 0.9973, 0.9489, 0.8891], ["O", 0.605, 0.2068, 0.7331], ["O", 0.6635, 0.3824, 0.9617], ["O", 0.4653, 0.8633, 0.767], ["Si", 0.8888, 0.1657, 0.8357], ["Y", 0.1814, 0.0065, 0.6737], ["Y", 0.8105, 0.2298, 0.7412], ["O", 0.0283, 0.536, 0.9618], ["Si", 0.1359, 0.3602, 0.8743], ["O", 0.1403, 0.0483, 0.8409], ["Y", 0.3111, 0.9496, 0.9268], ["Y", 0.9882, 0.1744, 0.6707], ["O", 0.9873, 0.4257, 0.7595], ["Y", 0.7668, 0.613, 0.7601], ["O", 0.0193, 0.0483, 0.9558], ["O", 0.3106, 0.4682, 0.7055], ["O", 0.8753, 0.5118, 0.8501], ["O", 0.3613, 0.8005, 0.9078]]}, "structure_after_r2scan": {"lattice_angstrom": [[9.567, 5.524, 0.0], [-9.567, 5.524, 0.0], [0.0, 0.0, 46.237]], "sites_fractional": [["Ga", 0.0024, 0.4992, 0.6101], ["Ga", 0.1617, 0.8273, 0.6092], ["Ga", 0.9999, 0.0, 0.6087], ["Ga", 0.165, 0.3373, 0.6083], ["Ga", 0.3405, 0.6709, 0.6062], ["Ga", 0.3304, 0.1635, 0.6025], ["Ga", 0.4987, 0.4977, 0.6065], ["Ga", 0.6713, 0.831, 0.6024], ["Ga", 0.4974, 0.9966, 0.6017], ["Ga", 0.6638, 0.3301, 0.6079], ["Ga", 0.8299, 0.6654, 0.608], ["Ga", 0.826, 0.159, 0.6092], ["N", 0.1678, 0.6652, 0.5939], ["N", 0.3262, 0.992, 0.5915], ["N", 0.1649, 0.1689, 0.5934], ["N", 0.3336, 0.4994, 0.5931], ["N", 0.5054, 0.8347, 0.5909], ["N", 0.5008, 0.3325, 0.5927], ["N", 0.6664, 0.6608, 0.5914], ["N", 0.837, 0.0007, 0.5925], ["N", 0.6663, 0.1679, 0.5926], ["N", 0.8321, 0.4982, 0.5958], ["N", 0.9963, 0.8312, 0.5942], ["N", 0.9937, 0.3301, 0.5944], ["Ga", 0.1664, 0.6666, 0.5515], ["Ga", 0.331, 0.9976, 0.5498], ["Ga", 0.165, 0.1673, 0.5509], ["Ga", 0.333, 0.4994, 0.551], ["Ga", 0.5002, 0.8327, 0.5493], ["Ga", 0.5012, 0.3342, 0.5504], ["Ga", 0.6671, 0.6652, 0.5499], ["Ga", 0.8352, 0.0016, 0.5507], ["Ga", 0.6684, 0.1682, 0.5505], ["Ga", 0.8337, 0.4999, 0.5519], ["Ga", 0.9995, 0.8334, 0.5516], ["Ga", 0.9988, 0.3331, 0.5519], ["N", 0.0, 0.5, 0.5368], ["N", 0.1667, 0.8333, 0.5368], ["N", 0.0, 0.0, 0.5368], ["N", 0.1667, 0.3333, 0.5368], ["N", 0.3333, 0.6667, 0.5368], ["N", 0.3333, 0.1667, 0.5368], ["N", 0.5, 0.5, 0.5368], ["N", 0.6667, 0.8333, 0.5368], ["N", 0.5, 0.0, 0.5368], ["N", 0.6667, 0.3333, 0.5368], ["N", 0.8333, 0.6667, 0.5368], ["N", 0.8333, 0.1667, 0.5368], ["Ga", 0.0, 0.5, 0.4945], ["Ga", 0.1667, 0.8333, 0.4945], ["Ga", 0.0, 0.0, 0.4945], ["Ga", 0.1667, 0.3333, 0.4945], ["Ga", 0.3333, 0.6667, 0.4945], ["Ga", 0.3333, 0.1667, 0.4945], ["Ga", 0.5, 0.5, 0.4945], ["Ga", 0.6667, 0.8333, 0.4945], ["Ga", 0.5, 0.0, 0.4945], ["Ga", 0.6667, 0.3333, 0.4945], ["Ga", 0.8333, 0.6667, 0.4945], ["Ga", 0.8333, 0.1667, 0.4945], ["N", 0.1667, 0.6667, 0.4806], ["N", 0.3333, 1.0, 0.4806], ["N", 0.1667, 0.1667, 0.4806], ["N", 0.3333, 0.5, 0.4806], ["N", 0.5, 0.8333, 0.4806], ["N", 0.5, 0.3333, 0.4806], ["N", 0.6667, 0.6667, 0.4806], ["N", 0.8333, 1.0, 0.4806], ["N", 0.6667, 0.1667, 0.4806], ["N", 0.8333, 0.5, 0.4806], ["N", 0.0, 0.8333, 0.4806], ["N", 1.0, 0.3333, 0.4806], ["Ga", 0.1667, 0.6667, 0.4383], ["Ga", 0.3333, 1.0, 0.4383], ["Ga", 0.1667, 0.1667, 0.4383], ["Ga", 0.3333, 0.5, 0.4383], ["Ga", 0.5, 0.8333, 0.4383], ["Ga", 0.5, 0.3333, 0.4383], ["Ga", 0.6667, 0.6667, 0.4383], ["Ga", 0.8333, 1.0, 0.4383], ["Ga", 0.6667, 0.1667, 0.4383], ["Ga", 0.8333, 0.5, 0.4383], ["Ga", 0.0, 0.8333, 0.4383], ["Ga", 1.0, 0.3333, 0.4383], ["N", 0.0, 0.5, 0.4245], ["N", 0.1667, 0.8333, 0.4245], ["N", 0.0, 0.0, 0.4245], ["N", 0.1667, 0.3333, 0.4245], ["N", 0.3333, 0.6667, 0.4245], ["N", 0.3333, 0.1667, 0.4245], ["N", 0.5, 0.5, 0.4245], ["N", 0.6667, 0.8333, 0.4245], ["N", 0.5, 0.0, 0.4245], ["N", 0.6667, 0.3333, 0.4245], ["N", 0.8333, 0.6667, 0.4245], ["N", 0.8333, 0.1667, 0.4245], ["Ga", 0.0, 0.5, 0.3821], ["Ga", 0.1667, 0.8333, 0.3821], ["Ga", 0.0, 0.0, 0.3821], ["Ga", 0.1667, 0.3333, 0.3821], ["Ga", 0.3333, 0.6667, 0.3821], ["Ga", 0.3333, 0.1667, 0.3821], ["Ga", 0.5, 0.5, 0.3821], ["Ga", 0.6667, 0.8333, 0.3821], ["Ga", 0.5, 0.0, 0.3821], ["Ga", 0.6667, 0.3333, 0.3821], ["Ga", 0.8333, 0.6667, 0.3821], ["Ga", 0.8333, 0.1667, 0.3821], ["N", 0.1667, 0.6667, 0.3683], ["N", 0.3333, 1.0, 0.3683], ["N", 0.1667, 0.1667, 0.3683], ["N", 0.3333, 0.5, 0.3683], ["N", 0.5, 0.8333, 0.3683], ["N", 0.5, 0.3333, 0.3683], ["N", 0.6667, 0.6667, 0.3683], ["N", 0.8333, 1.0, 0.3683], ["N", 0.6667, 0.1667, 0.3683], ["N", 0.8333, 0.5, 0.3683], ["N", 0.0, 0.8333, 0.3683], ["N", 1.0, 0.3333, 0.3683], ["H", 0.3333, 1.0, 0.3462], ["H", 0.1667, 0.1667, 0.3462], ["H", 0.3333, 0.5, 0.3462], ["H", 0.5, 0.8333, 0.3462], ["H", 0.6667, 0.6667, 0.3462], ["H", 0.6667, 0.1667, 0.3462], ["H", 0.8333, 0.5, 0.3462], ["H", 0.0, 0.8333, 0.3462], ["H", 1.0, 0.3333, 0.3462], ["Ga", 0.0034, 0.5013, 0.0017], ["Ga", 0.1687, 0.8364, 0.0031], ["Ga", 0.0055, 0.0133, 0.997], ["Ga", 0.1648, 0.3427, 0.9997], ["Ga", 0.3376, 0.6722, 0.0014], ["Ga", 0.3382, 0.1624, 0.9988], ["Ga", 0.4875, 0.4886, 0.0002], ["Ga", 0.6709, 0.8259, 0.9996], ["Ga", 0.502, 0.0004, 0.9974], ["Ga", 0.6672, 0.3433, 0.0005], ["Ga", 0.8366, 0.6672, 0.001], ["Ga", 0.8269, 0.1658, 0.9992], ["N", 0.1689, 0.6693, 0.0153], ["N", 0.3377, 0.9986, 0.0141], ["N", 0.1725, 0.174, 0.0119], ["N", 0.3311, 0.5035, 0.0151], ["N", 0.5097, 0.8393, 0.0132], ["N", 0.4962, 0.329, 0.0149], ["N", 0.6637, 0.6561, 0.0135], ["N", 0.8346, 0.0006, 0.0125], ["N", 0.6627, 0.1701, 0.013], ["N", 0.8385, 0.504, 0.0148], ["N", 0.0008, 0.8422, 0.0132], ["N", 0.9943, 0.3312, 0.0141], ["Ga", 0.1672, 0.6667, 0.0569], ["Ga", 0.3353, 0.0008, 0.0562], ["Ga", 0.1678, 0.1677, 0.055], ["Ga", 0.3329, 0.5002, 0.0565], ["Ga", 0.5019, 0.8352, 0.0556], ["Ga", 0.4993, 0.3325, 0.0563], ["Ga", 0.6657, 0.6647, 0.0559], ["Ga", 0.834, 0.0003, 0.0552], ["Ga", 0.6656, 0.1668, 0.0553], ["Ga", 0.8337, 0.5002, 0.0566], ["Ga", 0.9997, 0.8354, 0.0559], ["Ga", 0.9991, 0.3326, 0.0562], ["N", 0.0, 0.5, 0.07], ["N", 0.1667, 0.8333, 0.07], ["N", 0.0, 0.0, 0.07], ["N", 0.1667, 0.3333, 0.07], ["N", 0.3333, 0.6667, 0.07], ["N", 0.3333, 0.1667, 0.07], ["N", 0.5, 0.5, 0.07], ["N", 0.6667, 0.8333, 0.07], ["N", 0.5, 0.0, 0.07], ["N", 0.6667, 0.3333, 0.07], ["N", 0.8333, 0.6667, 0.07], ["N", 0.8333, 0.1667, 0.07], ["Ga", 0.0, 0.5, 0.1123], ["Ga", 0.1667, 0.8333, 0.1123], ["Ga", 0.0, 0.0, 0.1123], ["Ga", 0.1667, 0.3333, 0.1123], ["Ga", 0.3333, 0.6667, 0.1123], ["Ga", 0.3333, 0.1667, 0.1123], ["Ga", 0.5, 0.5, 0.1123], ["Ga", 0.6667, 0.8333, 0.1123], ["Ga", 0.5, 0.0, 0.1123], ["Ga", 0.6667, 0.3333, 0.1123], ["Ga", 0.8333, 0.6667, 0.1123], ["Ga", 0.8333, 0.1667, 0.1123], ["N", 0.1667, 0.6667, 0.1262], ["N", 0.3333, 1.0, 0.1262], ["N", 0.1667, 0.1667, 0.1262], ["N", 0.3333, 0.5, 0.1262], ["N", 0.5, 0.8333, 0.1262], ["N", 0.5, 0.3333, 0.1262], ["N", 0.6667, 0.6667, 0.1262], ["N", 0.8333, 1.0, 0.1262], ["N", 0.6667, 0.1667, 0.1262], ["N", 0.8333, 0.5, 0.1262], ["N", 0.0, 0.8333, 0.1262], ["N", 1.0, 0.3333, 0.1262], ["Ga", 0.1667, 0.6667, 0.1685], ["Ga", 0.3333, 1.0, 0.1685], ["Ga", 0.1667, 0.1667, 0.1685], ["Ga", 0.3333, 0.5, 0.1685], ["Ga", 0.5, 0.8333, 0.1685], ["Ga", 0.5, 0.3333, 0.1685], ["Ga", 0.6667, 0.6667, 0.1685], ["Ga", 0.8333, 1.0, 0.1685], ["Ga", 0.6667, 0.1667, 0.1685], ["Ga", 0.8333, 0.5, 0.1685], ["Ga", 0.0, 0.8333, 0.1685], ["Ga", 1.0, 0.3333, 0.1685], ["N", 0.0, 0.5, 0.1824], ["N", 0.1667, 0.8333, 0.1824], ["N", 0.0, 0.0, 0.1824], ["N", 0.1667, 0.3333, 0.1824], ["N", 0.3333, 0.6667, 0.1824], ["N", 0.3333, 0.1667, 0.1824], ["N", 0.5, 0.5, 0.1824], ["N", 0.6667, 0.8333, 0.1824], ["N", 0.5, 0.0, 0.1824], ["N", 0.6667, 0.3333, 0.1824], ["N", 0.8333, 0.6667, 0.1824], ["N", 0.8333, 0.1667, 0.1824], ["Ga", 0.0, 0.5, 0.2247], ["Ga", 0.1667, 0.8333, 0.2247], ["Ga", 0.0, 0.0, 0.2247], ["Ga", 0.1667, 0.3333, 0.2247], ["Ga", 0.3333, 0.6667, 0.2247], ["Ga", 0.3333, 0.1667, 0.2247], ["Ga", 0.5, 0.5, 0.2247], ["Ga", 0.6667, 0.8333, 0.2247], ["Ga", 0.5, 0.0, 0.2247], ["Ga", 0.6667, 0.3333, 0.2247], ["Ga", 0.8333, 0.6667, 0.2247], ["Ga", 0.8333, 0.1667, 0.2247], ["N", 0.1667, 0.6667, 0.2385], ["N", 0.3333, 1.0, 0.2385], ["N", 0.1667, 0.1667, 0.2385], ["N", 0.3333, 0.5, 0.2385], ["N", 0.5, 0.8333, 0.2385], ["N", 0.5, 0.3333, 0.2385], ["N", 0.6667, 0.6667, 0.2385], ["N", 0.8333, 1.0, 0.2385], ["N", 0.6667, 0.1667, 0.2385], ["N", 0.8333, 0.5, 0.2385], ["N", 0.0, 0.8333, 0.2385], ["N", 1.0, 0.3333, 0.2385], ["H", 0.3333, 1.0, 0.2606], ["H", 0.1667, 0.1667, 0.2606], ["H", 0.3333, 0.5, 0.2606], ["H", 0.5, 0.8333, 0.2606], ["H", 0.6667, 0.6667, 0.2606], ["H", 0.6667, 0.1667, 0.2606], ["H", 0.8333, 0.5, 0.2606], ["H", 0.0, 0.8333, 0.2606], ["H", 1.0, 0.3333, 0.2606], ["Y", 0.9151, 0.1727, 0.9239], ["Y", 0.4571, 0.482, 0.8257], ["O", 0.6226, 0.2866, 0.65], ["O", 0.1337, 0.8222, 0.6486], ["Y", 0.5727, 0.5216, 0.9275], ["O", 0.5278, 0.5157, 0.6461], ["O", 0.6109, 0.6634, 0.8422], ["O", 0.2801, 0.2555, 0.8035], ["Y", 0.5405, 0.8296, 0.9338], ["Y", 0.5664, 0.8806, 0.6693], ["Y", 0.2788, 0.7591, 0.8649], ["O", 0.7809, 0.0046, 0.8385], ["Y", 0.4132, 0.2283, 0.769], ["Si", 0.957, 0.6516, 0.8289], ["Y", 0.6142, 0.3511, 0.6994], ["O", 0.5741, 0.435, 0.7883], ["O", 0.5443, 0.1652, 0.7942], ["O", 0.2039, 0.9052, 0.8771], ["Y", 0.9689, 0.6493, 0.6786], ["O", 0.6362, 0.9428, 0.7152], ["O", 0.6603, 0.7288, 0.7535], ["O", 0.6841, 0.7873, 0.9606], ["O", 0.0274, 0.1979, 0.8147], ["O", 0.1734, 0.5256, 0.876], ["Si", 0.1051, 0.8578, 0.7421], ["O", 0.1376, 0.316, 0.9067], ["O", 0.2287, 0.3295, 0.8523], ["O", 0.6432, 0.3861, 0.903], ["O", 0.0161, 0.5229, 0.6497], ["O", 0.4988, 0.999, 0.9559], ["O", 0.8621, 0.5983, 0.8], ["O", 0.3076, 0.5363, 0.8054], ["Y", 0.4542, 0.9737, 0.7282], ["O", 0.0229, 0.0223, 0.6485], ["O", 0.0465, 0.6833, 0.9163], ["O", 0.7918, 0.5349, 0.7159], ["O", 0.801, 0.1179, 0.648], ["O", 0.4732, 0.1288, 0.8988], ["O", 0.8486, 0.3193, 0.9112], ["Y", 0.8131, 0.9441, 0.7401], ["O", 0.2306, 0.2851, 0.749], ["Y", 0.4727, 0.6859, 0.7292], ["Si", 0.0994, 0.5699, 0.7413], ["Si", 0.0788, 0.9241, 0.8653], ["O", 0.3782, 0.7767, 0.7007], ["O", 0.7526, 0.9461, 0.9092], ["O", 0.4477, 0.3424, 0.7233], ["Y", 0.6868, 0.3594, 0.8188], ["O", 0.519, 0.3178, 0.8519], ["O", 0.3257, 0.1229, 0.9592], ["Y", 0.8711, 0.8509, 0.933], ["Y", 0.8624, 0.5129, 0.8954], ["O", 0.1197, 0.695, 0.8254], ["O", 0.0903, 0.8422, 0.707], ["Y", 0.1564, 0.3743, 0.779], ["O", 0.2601, 0.99, 0.7499], ["O", 0.2466, 0.584, 0.7523], ["O", 0.4241, 0.8472, 0.8291], ["O", 0.4955, 0.0055, 0.6422], ["Y", 0.6064, 0.0076, 0.8038], ["Y", 0.6511, 0.2214, 0.9361], ["Si", 0.1672, 0.1983, 0.8289], ["Y", 0.2909, 0.7225, 0.7941], ["O", 0.958, 0.7862, 0.8463], ["O", 0.1445, 0.3567, 0.9604], ["O", 0.3551, 0.6916, 0.9627], ["O", 0.4529, 0.6175, 0.9148], ["O", 0.35, 0.1435, 0.6417], ["O", 0.381, 0.7023, 0.6445], ["O", 0.4365, 0.0999, 0.6882], ["Y", 0.248, 0.2499, 0.9412], ["O", 0.392, 0.3187, 0.903], ["O", 0.7991, 0.657, 0.6508], ["O", 0.0694, 0.5524, 0.7073], ["O", 0.1544, 0.361, 0.6475], ["O", 0.9204, 0.1533, 0.7161], ["O", 0.8852, 0.6808, 0.9604], ["Y", 0.2356, 0.5496, 0.93], ["O", 0.7996, 0.2351, 0.8206], ["O", 0.1063, 0.7134, 0.7545], ["O", 0.7793, 0.0691, 0.7705], ["O", 0.7935, 0.1571, 0.9602], ["Si", 0.0267, 0.6763, 0.9508], ["O", 0.4262, 0.4311, 0.963], ["Y", 0.2242, 0.5592, 0.6728], ["O", 0.1578, 0.8225, 0.9625], ["Si", 0.2929, 0.3253, 0.7163], ["O", 0.6192, 0.6956, 0.6906], ["O", 0.6778, 0.8048, 0.6418], ["O", 0.961, 0.8484, 0.7534], ["Si", 0.6531, 0.6621, 0.6586], ["O", 0.9693, 0.2503, 0.8644], ["Si", 0.4816, 0.134, 0.6547], ["Y", 0.7574, 0.8213, 0.868], ["O", 0.1972, 0.198, 0.6948], ["O", 0.7663, 0.6753, 0.9024], ["Si", 0.4964, 0.2775, 0.8865], ["O", 0.9924, 0.9514, 0.8897], ["O", 0.6145, 0.2113, 0.7321], ["O", 0.6655, 0.3808, 0.9621], ["O", 0.464, 0.8646, 0.7668], ["Si", 0.8861, 0.169, 0.8349], ["Y", 0.1852, 0.0113, 0.674], ["Y", 0.8154, 0.2319, 0.7417], ["O", 0.0285, 0.5389, 0.9618], ["Si", 0.1306, 0.3641, 0.8743], ["O", 0.1352, 0.0525, 0.8417], ["Y", 0.3103, 0.9553, 0.927], ["Y", 0.9936, 0.18, 0.6713], ["O", 0.9907, 0.4288, 0.7597], ["Y", 0.7655, 0.616, 0.7598], ["O", 0.0166, 0.049, 0.9558], ["O", 0.3162, 0.4754, 0.7057], ["O", 0.8708, 0.5139, 0.8494], ["O", 0.3557, 0.8026, 0.9081]]}, "definitions": "The barrier for holes is the channel's valence edge less the insulator's, and that for electrons is the insulator's conduction edge less the channel's. By our own rule, the glass's valence edge passes over one filled level for every 20 anions, which in oxides usually puts it 0.2 to 0.7 eV under the highest, and with nitrogen can put it further. Its conduction edge passes over up to as many empty levels that are spread over fewer than ten atoms.", "run_times": ["r²SCAN and HSE06 on the channel's crystal (4 atoms): 11 s on 16 vCPUs (Intel Xeon).", "melt, quench and vibrations of the glass with PET-MAD, 6 runs (106 atoms): 1,943 to 2,225 s each on 4 vCPUs (AMD EPYC).", "r²SCAN relaxation of the glass in the DFT code, 6 runs (106 atoms): 108 to 1,017 s each on 16 vCPUs (AMD EPYC, Intel Xeon).", "levels of the glass in the DFT code, once with HSE06 and twice with dielectric-dependent PBE0, 6 runs (106 atoms): 289 to 596 s each on 16 vCPUs (AMD EPYC, Intel Xeon).", "melt and quench of the insulator on the channel with PET-MAD, 10 runs (283 atoms): 672 to 2,338 s each on 16 vCPUs (AMD EPYC, Intel Xeon).", "r²SCAN relaxation of the stack in the DFT code, 10 runs (373 atoms): 312 to 608 s each on 16 vCPUs (AMD EPYC, Intel Xeon)."]}